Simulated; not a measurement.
{"formula": "YAg3Se3", "space_group": "R-3", "property": "electronic permittivity and Born charges", "method": {"name": "HSE06 perturbation theory, with the ions held, on the structure from r²SCAN", "program": "dft", "known_error": "In our tests of HSE06 on 19 crystals without moments, the electronic permittivity was typically 2% from the measured one, and at worst 35% too low."}, "notes": ["The indices and the reflectance, at normal incidence, hold well below the gap and above the vibrations, and the polarisability is by Clausius and Mossotti's relation. A single permittivity is a mean over directions, and the single index and the reflectance follow from the mean electronic permittivity. The principal indices are listed lowest first, and the birefringence is their spread.", "Tensors have x along a and y in the plane of a and b, and a Born tensor is that of the atom at its site's listed position, with a row for each direction of the field.", "The structure's stability wasn't tested in HSE06.", "The remaining notes are on the crystal's structure and ground state.", "r²SCAN puts Cu's and Ag's filled d levels too high, so such a compound's gap is typically 0.6 to 1.1 eV too narrow, and can close."], "caution": "Some of these results are doubtful; see the notes after them.", "values": {"electronic_permittivity": 7.55, "refractive_index": 2.75, "principal_refractive_indices": [2.684, 2.684, 2.874], "birefringence": 0.191, "reflectance_below_the_gap": 0.218, "electronic_polarisability_Å3_per_formula_unit": 27.3, "electronic_permittivity_tensor": [[7.2, 0, 0], [0, 7.2, 0], [0, 0, 8.26]], "born_charges_e": [{"site": "Ag", "mean": 1.13, "tensor": [[1.15, 0.12, 0.09], [0.12, 1.03, 0.05], [0.09, -0.06, 1.2]]}, {"site": "Y", "mean": 4.3, "tensor": [[4.23, 0.01, 0], [-0.01, 4.23, 0], [0, 0, 4.42]]}, {"site": "Se", "mean": -2.56, "tensor": [[-2.77, -0.56, -0.26], [-0.56, -2.23, 0.49], [-0.43, 0.75, -2.67]]}]}, "structure": {"cell": {"a": 7.428, "c": 20.913}, "sites": [["Ag", "18f", 0.0033, 0.3425, 0.3713], ["Y", "6c", 0, 0, 0.1664], ["Se", "18f", 0.001, 0.6628, 0.4274]], "relaxed_in": "r²SCAN", "starting_structure": "a calculated one from the Alexandria database"}, "ground_state": {"method": "r²SCAN", "program": "dft", "energy_above_hull_meV_per_atom": 24, "magnetic_order": "none"}, "notes_on_the_results": {"notes": ["Those differ slightly, which adds to the error of any difference between the runs, and can by itself fail a check.", "The field's first k-mesh was too coarse, so HSE06's response is from a finer one.", "Where the gap without exact exchange is narrow or closed, as it is here, HSE06's electronic permittivity can be far off."]}, "run_times": {"this_property": ["HSE06 single point (14 atoms, 3×3×3 k-mesh): 15 s on 16 vCPUs (AMD EPYC).", "HSE06 DFPT permittivity and Born charges with their ground state (14 atoms, 3×3×3 k-mesh, 4×4×4 k-mesh for the field's response in a reduced basis, 2×2×2 k-mesh for the exact exchange in that response): 30 min on 32 vCPUs (Intel Xeon).", "HSE06 DFPT permittivity and Born charges with their ground state (14 atoms, 100 k-points, further k-points of its own for the field's response): 12 min on 32 vCPUs (Intel Xeon).", "Together these used 22 vCPU-hours."]}}